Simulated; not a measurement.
{"formula": "BaSr3Bi2O", "space_group": "I4mm", "property": "surface energy and band edges", "of": {"face": "(1 0 1)", "terminations": ["SrO, with Sr at 0.73 Å beneath it as cut", "Ba, with Bi at 0.93 Å beneath it as cut"]}, "method": {"name": "r²SCAN+rVV10 on a slab, with HSE06 for the band edges that are marked so", "program": "dft", "known_error": "We haven't tested such a face's values against measurement."}, "notes": ["The cut breaks 8.5 Sr–Bi (3.47 to 3.59 Å), 4.3 Ba–Bi (3.63 Å), 2.1 Ba–O (3.44 Å) and 2.1 Sr–O (2.53 Å) bonds per nm², for the two new faces together.", "The slab's two sides differ, so its energy and stress are their means, and any pair of numbers is in the order of the terminations.", "The slab is bare and stoichiometric. A learned potential (PET-OMat) chose its cut and starting positions, from which r²SCAN+rVV10 relaxed it, with its middle held. A reconstruction may have been missed.", "The remaining notes are on the crystal's structure and ground state.", "The ground state's two gaps alone don't show whether spin–orbit coupling has inverted the bands.", "Without spin–orbit coupling, the gap in r²SCAN+rVV10 of a compound of Pb, Bi or Po can be far wider than the real one, as it is in PbTe and Bi₂Te₃.", "With spin–orbit coupling a gap in r²SCAN+rVV10 is usually too narrow, unless the bands are inverted, so it needn't be nearer the real one than the gap without."], "caution": "Some of these results are doubtful; see the notes after them.", "values": {"mean_surface_energy_J_per_m2": 0.77, "ionisation_energy_eV": null, "electron_affinity_eV": null, "mean_tensile_surface_stress_averaged_over_directions_N_per_m": 0.4, "outer_atoms_move_out_from_slab_middle_A": [{"Sr": -0.05, "O": -0.22}, {"Ba": -0.25}]}, "structure": {"cell": {"a": 5.041, "c": 17.966}, "sites": [["Ba", "2a", 0, 0, 0], ["Sr", "2a", 0, 0, 0.3346], ["Sr", "4b", 0, 0.5, 0.1768], ["Bi", "2a", 0, 0, 0.5391], ["Bi", "2a", 0, 0, 0.8094], ["O", "2a", 0, 0, 0.1913]], "relaxed_in": "r²SCAN+rVV10", "starting_structure": "a calculated one, made by putting other elements into a structure from the Materials Project or the Crystallography Open Database and relaxing it with the learned potential PET-OMat", "slab": {"atoms": 35, "thickness_A": 24.3, "surface_cell": {"a": 5.04, "b": 9.66, "gamma": 105.1}}}, "ground_state": {"method": "r²SCAN+rVV10", "program": "dft", "energy_above_hull_meV_per_atom": 0, "magnetic_order": "none"}, "notes_on_the_results": {"notes": ["Once relaxed, the slab seems to have an electric field inside, which tilts its levels from one face to the other. So its levels are unreliable, and aren't given as values.", "The values leave out spin–orbit coupling, which takes the crystal's gap from 1.04 to 0.52 eV, and can move both band edges. If it inverts the bands, the real face may have states that cross the gap.", "Another cut of this face gives 0.8 J/m², as the mean of its two sides."]}, "run_times": {"this_property": ["The learned potential PET-OMat, first guess at the structure, which DFT may not use (7 atoms): 10 s on 4 vCPUs (AMD EPYC).", "The learned potential PET-OMat, screening and relaxations of candidate slabs, 4 runs (at most 128 atoms): from 33 s (1 face) to 2.4 min (13 faces) on 16 vCPUs, summing to 4.4 min.", "r²SCAN+rVV10 single point, 9 runs: from 8 s (7 atoms, 48 k-points) to 3.4 min (21 atoms, 121 k-points, cell with vacuum) on 4 vCPUs, summing to 7.6 min.", "r²SCAN+rVV10 single point, 5 runs: from 19 s (7 atoms, 968 k-points) to 4.1 min (56 atoms, 33 k-points, cell with vacuum) on 16 vCPUs (AMD EPYC), summing to 10 min.", "r²SCAN+rVV10 relaxation in a fixed cell, 12 runs (cell with vacuum): from 28 s (28 atoms, 6 k-points, 5 steps) to 15 min (112 atoms, 8 k-points, 9 steps) on 16 vCPUs, summing to 39 min.", "r²SCAN+rVV10 single point, 20 runs: from 6 s (14 atoms, 44 k-points) to 15 min (112 atoms, 18 k-points, cell with vacuum) on 16 vCPUs, summing to 62 min.", "r²SCAN+rVV10 single point, 4 runs: from 46 s (21 atoms, 8 k-points, cell with vacuum) to 73 s (28 atoms, 4 k-points, cell with vacuum) on 4 vCPUs (Intel Xeon), summing to 4.2 min.", "r²SCAN+rVV10 single point with band energies, 5 runs (cell with vacuum): from 62 s (42 atoms, 9 k-points, bands at 17 k-points) to 16 min (112 atoms, 18 k-points, bands at 10 k-points) on 16 vCPUs, summing to 31 min.", "HSE06 single point (7 atoms, 64 k-points): 14 s on 16 vCPUs (AMD EPYC).", "r²SCAN+rVV10 single point with band energies, 2 runs (7 atoms, bands at 1 k-point): 5 s (32 k-points) and 10 s (64 k-points) on 4 vCPUs.", "HSE06 single point, 5 runs (cell with vacuum): from 1.8 min (21 atoms, 8 k-points) to 15 min (70 atoms, 4 k-points) on 16 vCPUs, summing to 26 min.", "Together these used 47 vCPU-hours.", "These runs were for 6 cuts of its faces together."]}}